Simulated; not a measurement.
{"what": "the Si 2p and O 1s XPS lines at a defect", "defect": "a dangling bond on Si, backed by three O", "place": "3.8 Å into the amorphous SiO₂ from interface 1, Si(001) under SiO₂", "stack": "SiO₂ on Si(001) (model 4)", "series": ["XPS lines: the dangling bonds of one stack, in a stack of SiO₂ on Si(001) (model 4)"], "model": "The clean cell has 280 atoms and is 11.5 × 11.5 Å in the plane. It repeats 18 Å of Si and 16 Å of amorphous SiO₂, with no vacuum. In the plane the Si has r²SCAN's lattice constant (a = 5.444 Å). The film is one small, fully bonded network of about 2.2 g/cm³, which stands in for the glass. The channel's atoms with one, two and three bonds to O number 1, 5 and 6 at interface 1, and 3, 2 and 6 at interface 2. The cell is one of 48 networks that were annealed by switching bonds under a model of springs, with six H atoms on chosen sorts of site. The learned potential PET-MAD relaxed the lowest, and r²SCAN chose among eight for a low energy, a clean gap, a small field in the channel and a usual density. The cell was aged until 47 anneals and pushes with PET-MAD proposed nothing that r²SCAN put 0.01 eV lower. r²SCAN then relaxed its atoms and its period. A real interface has many local structures, and this is only one.", "method": "XPS binding energies by ΔSCF in VASP 6.6.1, with plane waves to 420 eV and PAW potentials, in the screened hybrid HSE06, the meta-GGA r²SCAN and the GGA PBEsol, each self-consistent. A binding energy is the total energy with one core electron taken from one atom, less the ground state's, with the atoms held. The valence electrons relax about the hole. The hole is spherical and has no spin, and the other core electrons are frozen, so there are no multiplets, spin–orbit splittings, satellites or widths. The structures were relaxed beforehand in our DFT code's HSE06. The runs have the one k-point (¼, ¼, ¼). The electron leaves the cell, and the hole's periodic images are removed by this study's own solution of Komsa and Pasquarello's model, with the layers' calculated optical permittivities. That leaves a lone hole at its nearest interface, with the thick layer on each side going on for ever, and with any layer of under 8.5 Å between them as it is. No layer has free carriers. The defect has the lowest form that a search found near its site, from starts that were built by rule or proposed by learned potentials. It's named as it was built, and its bonds show what it became. Only a few of the added and near atoms have a hole. Most near ones were picked for a bond to an added atom or for the largest change of their potential in our DFT code, so they aren't typical. Each charge has the spin that a search for lower electronic states found in our DFT code, and keeps it with the hole. Of the charges that stayed at the defect, those given are up to three that HSE06 has lowest as the Fermi level crosses the gap of Si, with the one at its top, and the neutral one of a bare O vacancy. None under −4 was tried, and those over +4 only for some impurities and added protons. The defect's own images are removed by that model too, with static permittivities, and its cell is lined up with the clean stack at the far atoms. The PAW files are H, O and Si_GW. VASP's warning from BRMIX comes once, as a charged cell's run starts from neutral atoms' densities, and is harmless there. Where mixing didn't settle, a run went on by direct minimisation, and any error from FEXCP is that first try's.", "known_errors": "Against measurements, this study's HSE06 values (r²SCAN's at metals) were off on average by 0.32 eV (28.4%) in 55 shifts of atoms at interfaces or defects (with the right sign in 50 of the 51 of 0.3 eV or more), 0.33 eV (12.1%) in 16 shifts between layers (with the right sign in 16 of the 16 of 0.3 eV or more) and 0.42 eV (42% of a typical shift of 1 eV) in 38 lines counted from another element's or from a metal's Fermi level. Our marks are 25% with nine right signs in ten for each of the first two groups, and 0.5 eV for the third. By those, the first misses. Without GeO₂'s values, whose miss led us to change Ge's PAW file, the first group was 0.29 eV (26.6%) off, and the first misses. 49 more measured values have no calculated one. A measured peak's assignment to a bonding is itself often inferred, and some were measured on another shell, as Ga's and Ge's 3d. Of the shifts in the first two groups, Si's 36 were 0.20 eV (10.8%) off; O's 12 were 0.50 eV (32.1%) off. As a test of the frozen core, HSE06's shifts between gas molecules were set against all-electron ΔSCF in PySCF: Si 2p was, on average over 5 shifts, 0.26 eV (12%) too large; O 1s was, on average over 15 shifts, 0.02 eV (1%) off. In r²SCAN, a cell of twice the area moved six shifts in three clean stacks by up to 0.04 eV (4% of a shift of 1 eV), and a 4 × 4 mesh of k-points by up to 0.01. A shift between two layers includes this model's interface dipole. Its error can only be judged from the band offsets, which have the functional's own error too. In our DFT code's HSE06 its barrier for holes from Si into amorphous SiO₂, as a mean over its interfaces, is 0.81 eV (18%) under the median of 4 laboratories' measurements. Over this study's defects the size checks average 0.02, 0.03 and 0.07 eV at charges 0, ±1 and ±2 (about 9, 3 and 6% of the initial-state changes), though far-reaching forms have none. At ±3 and ±4, where few have one, the correction for the defect's images averages 0.4 eV (25%). No higher charge has one, so those are the least sure. ", "notes": ["No value is given where a run didn't converge or gave no result. That is so in HSE06 for Si123 in charge +1.", "No value is given where the hole pulls an empty level under the filled ones, and draws electrons into it, which sudden photoemission need not do. That is so in r²SCAN and PBEsol for Si123 in charge +1 and Si5 in charge +1.", "No value is given where the far atoms' levels don't move as a lone hole would move them, so that its images can't be removed. That is so in PBEsol for O190 in charge +1."], "conventions": "A shift is positive where the binding energy is higher, and counts from a layer's mean line in the clean stack: Si 2p from that of the Si and O 1s from that of the amorphous SiO₂. A mean line is that of the layer's regular inner atoms, with their mean initial state and the mean screening of up to three of them. A shift's initial-state part is that of the core's Kohn–Sham level in the ground state, and its final-state part is the rest, which comes from how the hole is screened. Each binding energy is calculated as a difference from the same line in a gas, and put on an absolute scale by the measured Si 2p at 107.3 eV in SiH₄ (as given in Ozaki, arXiv:1607.05544, 2016) and O 1s at 539.9 eV in H₂O (as given in Huang, J. Chem. Theory Comput., 20, 7990, 2024). A shift uses no measured value. The valence edge of Si is its bulk's, at the layer's middle in the clean stack, in each functional's own bands, and a crystal's includes spin–orbit coupling. Its distance from this cell's last filled level is our DFT code's, with r²SCAN's for PBEsol. A measurement from the Fermi level is higher by that level's height over the edge. An IAO charge is an atom's charge in our DFT code's intrinsic atomic orbitals, in HSE06, without the hole. Atoms keep their numbers in the clean stack. A depth counts from the plane that divides two layers, which an interface's own atoms can lie on either side of. Both interfaces are Si(001) under SiO₂. Added atoms follow the last. A change is an atom's binding energy with the defect, less its own in the clean stack. Places in Å count from the defect's centre, with z across the layers. A size check is what a cell of twice the area, relaxed again, would add to a line's initial-state part, going by the potential at that atom in our DFT code's HSE06. The values don't include it.", "mean_lines_of_the_clean_stack": [{"line": "Si 2p", "layer": "Si", "inner_atoms": 81, "of_which_a_hole_counts_in_the_mean": 1, "shift_eV": "the zero", "Si 2p binding energy from the valence edge of Si, eV": {"HSE06": 99.18, "r²SCAN": 99.32, "PBEsol": 99.65}, "standard_deviation_of_their_initial_state_shifts_in_PBEsol_eV": 0.1, "slope_of_the_layer's_initial_state_shifts_along_z_in_PBEsol_eV_per_nm": 0.07, "part of the line that is screening by the other layers, in the continuum model, eV": 0.02}, {"line": "Si 2p", "layer": "amorphous SiO₂", "inner_atoms": 27, "of_which_a_hole_counts_in_the_mean": 3, "shift_eV": {"HSE06": 4.06, "r²SCAN": 4.19, "PBEsol": 3.8}, "Si 2p binding energy from the valence edge of Si, eV": {"HSE06": 103.25, "r²SCAN": 103.51, "PBEsol": 103.45}, "standard_deviation_of_their_initial_state_shifts_in_PBEsol_eV": 0.15, "slope_of_the_layer's_initial_state_shifts_along_z_in_PBEsol_eV_per_nm": 0.17, "part of the line that is screening by the other layers, in the continuum model, eV": -0.18}, {"line": "O 1s", "layer": "amorphous SiO₂", "inner_atoms": 60, "of_which_a_hole_counts_in_the_mean": 3, "shift_eV": "the zero", "O 1s binding energy from the valence edge of Si, eV": {"HSE06": 532.27, "r²SCAN": 532.61, "PBEsol": 532.78}, "standard_deviation_of_their_initial_state_shifts_in_PBEsol_eV": 0.14, "slope_of_the_layer's_initial_state_shifts_along_z_in_PBEsol_eV_per_nm": 0.17, "part of the line that is screening by the other layers, in the continuum model, eV": -0.17}], "the_same_atoms_in_the_clean_stack": [{"atom": "Si123", "place": "3.8 Å into the amorphous SiO₂ from interface 1", "bonds_angstrom": {"H124": 1.461, "O197": 1.631, "O191": 1.638, "O270": 1.656}, "iao_charge": 1.55, "Si 2p shift, eV": {"HSE06": 3.3, "r²SCAN": 3.43, "PBEsol": 3.09}, "parts_of_PBEsol's_shift_eV": {"initial_state": 0.84, "final_state": 2.25}}, {"atom": "O190", "place": "2.4 Å into the amorphous SiO₂ from interface 1", "bonds_angstrom": {"Si7": 1.612, "Si5": 1.625}, "bond_angles_degrees": [137], "iao_charge": -0.93, "O 1s shift, eV": {"HSE06": -0.5, "r²SCAN": -0.5, "PBEsol": -0.5}, "parts_of_PBEsol's_shift_eV": {"initial_state": -0.25, "final_state": -0.25}}, {"atom": "Si5", "place": "2.9 Å into the amorphous SiO₂ from interface 1", "bonds_angstrom": {"O191": 1.622, "O248": 1.624, "O187": 1.625, "O190": 1.625}, "iao_charge": 1.83, "Si 2p shift, eV": {"HSE06": 3.62, "r²SCAN": 3.75, "PBEsol": 3.37}, "parts_of_PBEsol's_shift_eV": {"initial_state": 1.24, "final_state": 2.13}}], "with_the_defect": [{"charge": "+1", "net_spin_moment_mu_B": 0, "Fermi levels at which our DFT code's HSE06 has it lowest of the charges that stayed at the defect, in eV over the valence edge of Si where that layer comes nearest, in a gap of 1.13 eV": [0.0, 1.13], "place": "3.4 Å into the amorphous SiO₂ from interface 1", "new_bonds_angstrom": {"Si123–O190": 1.75}, "atoms_with_a_hole": [{"atom": "Si123", "which": "0.0 Å from the defect's centre", "place": "3.4 Å into the amorphous SiO₂ from interface 1", "bonds_angstrom": {"O270": 1.589, "O197": 1.599, "O191": 1.638, "O190": 1.75}, "iao_charge": 1.85, "size_check_eV": -0.01}, {"atom": "O190", "which": "1.7 Å from the defect's centre", "place": "2.8 Å into the amorphous SiO₂ from interface 1", "bonds_angstrom": {"Si7": 1.712, "Si123": 1.75, "Si5": 1.813}, "bond_angles_degrees": [90, 118, 141], "iao_charge": -0.86, "O 1s shift, eV": {"HSE06": 2.59, "r²SCAN": 2.52}, "change_eV": {"HSE06": 3.09, "r²SCAN": 3.02}, "size_check_eV": 0.0}, {"atom": "Si5", "which": "2.5 Å from the defect's centre", "place": "3.0 Å into the amorphous SiO₂ from interface 1", "bonds_angstrom": {"O187": 1.587, "O248": 1.592, "O191": 1.644, "O190": 1.813}, "iao_charge": 1.84, "Si 2p shift, eV": {"HSE06": 5.59}, "change_eV": {"HSE06": 1.97}, "size_check_eV": 0.01}], "near_atoms_angstrom": {"Si123": [0.0, 0.0, 0.0], "O270": [0.74, 0.69, -1.22], "O197": [-0.02, 0.86, 1.34], "O191": [0.07, -1.62, 0.22], "O190": [-1.62, -0.28, -0.61], "Si5": [-1.39, -2.06, -0.4], "Si110": [-1.03, 2.09, 1.8], "O243": [-2.05, 2.09, 0.49], "Si7": [-2.79, 0.94, -0.37], "Si141": [1.77, 1.94, -1.52], "O264": [1.24, 3.2, -0.68], "O245": [3.16, 1.31, -1.05], "O187": [-1.29, -2.99, -1.68], "O248": [-2.61, -2.59, 0.47], "O272": [-3.86, 0.15, 0.5], "O269": [-0.73, -1.54, -3.62], "O229": [-1.79, 1.71, 3.16]}, "PBEsol's initial-state changes of the near atoms' lines, with no hole, eV": {"Si123 2p": 2.3, "O270 1s": 1.46, "O197 1s": 1.6, "O191 1s": 1.67, "O190 1s": 3.05, "Si5 2p": 1.91, "Si110 2p": 1.08, "O243 1s": 1.21, "Si7 2p": 1.41, "Si141 2p": 0.8, "O264 1s": 0.66, "O245 1s": 0.71, "O187 1s": 1.18, "O248 1s": 1.39, "O272 1s": 1.12, "O269 1s": 0.49, "O229 1s": 0.77}}], "median minutes for one hole on 32 CPUs, with each functional starting from the last one's orbitals": {"PBEsol": 6.1, "r²SCAN": 7.2, "HSE06": 25.0}, "run_times": ["single points of the ground state in VASP, in PBEsol, then r²SCAN, then HSE06, 2 runs (279 to 280 atoms): 2,875 to 2,903 s each on 32 vCPUs (AMD EPYC).", "single points with a core hole in VASP, in PBEsol, then r²SCAN, then HSE06, 13 runs (279 to 280 atoms): 1,520 to 6,280 s each on 32 vCPUs (AMD EPYC, Intel Xeon).", "single points with a core hole and no empty bands in VASP, from PBEsol's ground state, in PBEsol, then r²SCAN (279 atoms): 1,065 s on 32 vCPUs (AMD EPYC)."]}